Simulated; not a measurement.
{"formula": "MgFe2NbO6", "space_group": "P1", "property": "refractive index and optical absorption", "method": {"name": "r²SCAN+U by independent particles, moved to HSE06's gap, without excitons, local fields, phonons or spin–orbit coupling", "program": "dft", "known_error": "We have no test on magnets, and in our tests on 54 other crystals with direct gaps over 1.2 eV, it missed the refractive index measured below the gap by 3% on average."}, "notes": ["In a magnet one shift for all transitions is crude, and those within an ion's own shell, which colour many such crystals, are missing.", "The onsets share the error of HSE06's gap. In our tests on 44 magnetic insulators of 3d metals, HSE06 missed the measured gap, mostly an edge of absorption, by 0.7 eV on average, and was usually too wide.", "Coordinates of k are in the reciprocal axes of the conventional cell.", "The remaining notes are on the crystal's structure and ground state.", "In our tests on oxides, the gap in r²SCAN with a U missed measured ones by 0.5 eV on average, and was about as often too wide as too narrow.", "r²SCAN+U can choose the wrong magnetic order, or give one to a crystal that really has none."], "caution": "The crystal's structure or ground state is in some doubt; see the notes after the results.", "structure": {"cell": {"a": 5.148, "b": 5.159, "c": 5.521, "alpha": 91.02, "beta": 116.83, "gamma": 119.56}, "sites": [["Mg", "1a", 0, 0, 0], ["Fe", "1a", 0.4166, 0.7044, 0.1252], ["Fe", "1a", 0.4265, 0.2108, 0.6398], ["Nb", "1a", 0.0009, 0.4987, 0.5047], ["O", "1a", 0.1952, 0.7824, 0.3181], ["O", "1a", 0.2076, 0.9059, 0.8007], ["O", "1a", 0.5027, 0.5937, 0.8123], ["O", "1a", 0.5336, 0.3939, 0.3219], ["O", "1a", 0.8919, 0.2952, 0.7992], ["O", "1a", 0.9308, 0.1309, 0.3229]], "relaxed_in": "r²SCAN+U (U = 2.5 eV on Fe)", "starting_structure": "a calculated one from the Alexandria database"}, "values": {"refractive_index_at_long_wavelengths": 2.22, "electronic_permittivity": 4.91, "refractive_index_at_589_nm": 2.34, "refractive_index_at_589_nm_by_polarisation": {"nearly perpendicular to the ab plane": 2.25, "at 56° from b": 2.38, "at 26° from a": 2.4}, "birefringence_at_long_wavelengths": 0.123, "birefringence_at_589_nm": 0.15, "abbe_number": null, "onset_of_direct_absorption_at_1_per_μm_eV": 2.89, "onset_above_band_gap_eV": 0.91, "onset_of_direct_absorption_at_10_per_μm_eV": 3.13, "direct_absorption_at_589_nm_per_μm": 0, "efficiency_of_an_ideal_solar_cell_0.5_μm_thick_by_direct_absorption_percent": 3.8}, "ground_state": {"method": "r²SCAN+U", "program": "dft", "energy_above_hull_meV_per_atom": 24, "magnetic_order": "ferrimagnetic"}, "notes_on_the_results": {"notes": ["Every transition is moved up by 0.54 eV, which makes the least direct gap 2.86 eV, as in HSE06. The band gap in HSE06 is 1.98 eV, and without a phonon or the flip of a spin nothing is absorbed between the two.", "The transition across r²SCAN+U's least direct gap, at the zone-boundary point k = (0.5, 0, 0), is forbidden or nearly so: its Kane energy 2|p|²/m is under 0.01 eV. The first transition at that point whose mean Kane energy is 1 eV or more lies 2.51 eV higher.", "The polarisations' onsets lie close together: their spread, from where one reaches 1 per μm to where all do, is 0.04 eV.", "Up to 10 eV, the mean ε₂, smoothed by 0.1 eV, has peaks of 2.8 at 3.4 eV, 4.3 at 4.7 eV, 5.1 at 5.9 eV and 5.0 at 9.7 eV.", "The mean index rises by 0.1307 from 656 to 486 nm, for an Abbe number of 10.3, which doesn't count, since with the flip of a spin the crystal could absorb some of that light across its band gap.", "Sunlight (AM1.5G) offers 15.0 mA/cm² above the band gap of 1.98 eV, of which a film 500 nm thick on a mirror, with no reflection at its front, absorbs 2.5 by direct transitions. With only the radiative loss of a perfect absorber with that gap, a film's efficiency would be 3.8%.", "The remaining notes are on the crystal's structure and ground state.", "The lowest calculated mixture of competing phases rests on the fitted energy of Fe, with which that metal's compounds are usually off by 0.1 eV for each of its atoms, and seldom by over 0.3. Alloys and other metal-rich compounds of Fe are left out in r²SCAN+U, and one of them might lower the mixture."]}, "run_times": {"this_property": ["HSE06 single point with band energies (10 atoms, 4×4×4 k-mesh, bands at 3 k-points, spin-polarised): 38 s on 16 vCPUs (AMD EPYC).", "r²SCAN+U single point with independent-particle optics (10 atoms, 7×7×7 k-mesh, 88 bands, k·p interpolation between the k-points, spin-polarised): 42 s on 16 vCPUs (AMD EPYC).", "r²SCAN+U single point with independent-particle optics (10 atoms, 7×7×7 k-mesh, 1 k-point for the optics, 29 empty bands, spin-polarised): 83 s on 16 vCPUs (AMD EPYC).", "Together these used 43 vCPU-minutes."]}}